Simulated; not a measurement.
{"formula": "Hg3VS2F6", "space_group": "C2/m", "property": "orbital make-up of the electronic states", "method": {"name": "r²SCAN+U+rVV10 (U = 1 eV on V), with Löwdin's projections of the states", "program": "our DFT code", "known_error": "In our tests on eleven compounds of Cr to Ni, VASP's U, which acts on other orbitals than our DFT code's, gave the d states 1 to 9 points more of the valence edge, in one made the lowest empty state another band's, and moved the d states' centre up by up to 0.4 eV and the anion's p down by up to 0.6 in the five where those were compared, while another choice of orbitals often changes a share by 10 to 60% of itself."}, "notes": ["Our DFT code projects the states on free atoms' orbitals, made orthogonal by Löwdin's method, and our own script averages over energy, so counts and shares are approximate.", "A shell's centre is the mean energy of the middle 80% of its filled states, over all its element's atoms, and its marks are the means around their 10% and 90% points. Its count includes its share of the bonds, so a formally empty shell has one too.", "What a shell has below the lowest energy that is counted, as in the 2s bands of N, O and F, is left out, so its count can be short.", "Energies are from the valence-band top, and states are counted down to −12 eV, or −17 for Hg 5d. A shell may have gaps between its marks, so its centre is a mean and needn't be a level. Weight in a distant band can pull a mark far out, and the centre too.", "The U lowers the filled states of the shell that it acts on and raises the empty ones, so these figures depend on its size.", "The shares of the highest filled and the lowest empty state are means over any states that are degenerate with them. Those within 0.3 eV can differ, since a flatter band nearby can outweigh that state.", "The rest of the states lies in shells that aren't named, such as most elements' outer s, or in no orbital, as between the atoms. Most metals' empty p shells aren't projected on, so their neighbours' counts and shares take in part of that weight.", "These states are calculated without spin–orbit coupling, which would split Hg 5d.", "The remaining notes are on the crystal's structure and ground state.", "In our tests on five chlorides and bromides, the gap in r²SCAN with a U was up to 1.5 eV too narrow. We have tested no fluoride, whose gap may be several eV too narrow.", "r²SCAN+U+rVV10 can choose the wrong magnetic order, or give one to a crystal that really has none.", "A U can give moments to a compound with one d electron that really has none, as it does the metal SrVO₃, and VO₂, whose ions really pair.", "With a U, an order of the d orbitals can distort a crystal far more than it really does."], "caution": "The crystal's structure or ground state is in some doubt; see the notes after the results.", "structure": {"cell": {"a": 12.668, "b": 7.447, "c": 4.634, "beta": 110.16}, "sites": [["Hg", "2a", 0, 0, 0], ["Hg", "4f", 0.25, 0.25, 0.5], ["V", "2b", 0, 0.5, 0], ["S", "4i", 0.1364, 0, 0.5131], ["F", "4i", 0.4136, 0, 0.6006], ["F", "8j", 0.0937, 0.3184, 0.9389]], "relaxed_in": "r²SCAN+U+rVV10 (U = 1 eV on V)", "starting_structure": "a calculated one, made by putting other elements into a structure from the Materials Project or the Crystallography Open Database and relaxing it with the learned potential PET-OMat"}, "values": {"filled_shells": {"Hg 5d": {"electrons_per_atom": 9.9, "centre_eV": -6.32, "lower_mark_eV": -7.4, "upper_mark_eV": -4.7}, "V 3d": {"electrons_per_atom": 2.7, "centre_eV": -4.07, "lower_mark_eV": -6.4, "upper_mark_eV": -0.1}, "S 3p": {"electrons_per_atom": 4.7, "centre_eV": -3.21, "lower_mark_eV": -7.3, "upper_mark_eV": -1.6}, "F 2p": {"electrons_per_atom": 5.6, "centre_eV": -4.12, "lower_mark_eV": -5.9, "upper_mark_eV": -2.6}}, "shares_within_0.3_eV_of_the_valence_band_top_percent": {"V 3d": 67, "F 2p": 27, "S 3p": 3, "Hg 5d": 1, "the rest": 3}, "shares_within_0.3_eV_of_the_conduction_band_bottom_percent": {"V 3d": 77, "F 2p": 17, "S 3p": 2, "the rest": 4}, "shares_of_the_highest_filled_state_percent": {"V 3d": 60, "F 2p": 30, "S 3p": 6, "Hg 5d": 2, "the rest": 2}, "shares_of_the_lowest_empty_state_percent": {"V 3d": 76, "F 2p": 14, "S 3p": 2, "the rest": 7}, "other_spins_edge_below_the_valence_band_top_eV": 1.24, "other_spins_edge_above_the_conduction_band_bottom_eV": 0.66, "top_and_bottom_have_opposite_spins": false}, "ground_state": {"method": "r²SCAN+U+rVV10", "program": "our DFT code", "energy_above_hull_meV_per_atom": 0, "magnetic_order": "ferromagnetic", "kind_of_order_is_decided_in_this_method": false}, "notes_on_the_results": {"notes": ["The remaining notes are on the crystal's structure and ground state.", "The crystal's relaxation moved far from the starting structure.", "The crystal's relaxation began in space group R-3m with 12 atoms in the primitive cell, and didn't keep that symmetry.", "The magnetic order is undecided, since the lowest states are too close to rank with confidence.", "The electrons with a U may settle in several states, and this is the lowest that a search found in this cell."]}, "run_times": {"this_property": ["Our DFT code, r²SCAN+U+rVV10 single point with density of states (12 atoms, 96 k-points, 1,053-point k-mesh for the density of states, spin-polarised): 80 s on 16 vCPUs (Intel Xeon)."]}}